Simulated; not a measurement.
{"formula": "Ti9Zn2Ga", "space_group": "P4/mmm", "property": "magnetocrystalline anisotropy and orbital moments", "method": {"name": "r²SCAN with spin–orbit coupling, in the projected form, by second variation, summed by tetrahedra, without the spins' canting", "program": "dft", "known_error": "On 20 ferromagnetic metals in our tests, given their measured structures and orders, it had the measured easy direction for 16 and the anisotropy constant within a factor of two for 10, but another order can reverse its sign. r²SCAN has no unique form for spins that can tilt. On 60 random magnets with small cells, in the DFT code but with smearing, older PAW data and coarser k-meshes, the spin–orbit part in its multicollinear form, which we trust less, differed from the projected form's by a median of 21%, and had the other sign for 6."}, "notes": ["The anisotropy is for 0 K, and includes the dipolar energy. We haven't tested the orbital moments against measurements.", "The remaining notes are on the crystal's structure and ground state.", "r²SCAN can give a metal moments that are too large, or that the real one lacks, and can choose the wrong order."], "structure": {"cell": {"a": 4.022, "c": 11.981}, "sites": [["Ti", "1a", 0, 0, 0], ["Ti", "2e", 0, 0.5, 0.5], ["Ti", "2g", 0, 0, 0.3339], ["Ti", "4i", 0, 0.5, 0.1662], ["Zn", "2h", 0.5, 0.5, 0.3338], ["Ga", "1c", 0.5, 0.5, 0]], "relaxed_in": "r²SCAN", "starting_structure": "a calculated one from the Alexandria database"}, "values": {"anisotropy_constant_MJ_per_m3": -0.0014, "anisotropy_energy_meV_per_magnetic_atom": -0.0003, "easy_plane_at_right_angles_to": "c", "direction_is_clear_of_the_k_point_error": true, "orbital_moments_μB": {"spins along c": {"Ti2": -0.008, "Ti4": -0.007}, "spins along a": {"Ti2": -0.01, "Ti4": -0.01}}}, "ground_state": {"method": "r²SCAN", "program": "dft", "energy_above_hull_meV_per_atom": 14, "magnetic_order": "antiferromagnetic", "kind_of_order_is_decided_in_this_method": false}, "notes_on_the_results": {"notes": ["In the calculated order, spins are opposed in all of the Ti2–Ti2 pairs at 2.84 Å and in all of the Ti4–Ti4 pairs at 2.84 Å. An element's sites are numbered as they come in the structure. The real crystal's pattern can be another.", "Spin–orbit coupling is added to the collinear state by second variation. In r²SCAN the spin moments within atomic spheres are Ti2 ±0.63, Ti4 ±0.59 μB.", "The spins lie in the plane at right angles to c. Along c they cost 0.0003 meV per magnetic atom more, so K = −0.0014 MJ/m³, to within about 0.0003 from the k-points and how they are summed.", "In meV per magnetic atom, the energy along a less that along c is made of −0.0022 from spin–orbit coupling in second variation with smearing, −0.0001 from removing the smearing and +0.0020 from the dipolar fields between the atoms (without a sample's shape). Half the change in each element's spin–orbit energy is Ti −0.0014, Zn −0.0007, Ga −0.0001. That splits what two elements cause together equally between them, and would add up to the first part if second order were exact.", "Orbital moments are means over a site's atoms, projected on orthogonalised (Löwdin) atomic orbitals, in second variation, and positive where parallel to the atom's spin.", "The dipolar part is summed over the spin density of the run without spin–orbit coupling. It leaves out each atom's field on itself, taking an atom to be all the points that lie nearest to it. With touching spheres as the atoms, it would be +0.0024 meV per magnetic atom, in place of +0.0020.", "In its projected form, r²SCAN sees the spin density only along the direction that is being tested, so a tilt of the spins away from that direction has no exchange field. Symmetry lets the spins cant when they lie along some of these directions. The projected form leaves out the energy of that canting, which can exceed the whole anisotropy, and reverse its sign.", "The finest k-mesh has 784 points. The directions' energies are summed on it by tetrahedra, which have no smearing but converge more slowly with the k-mesh. The density, the spin and orbital moments and the elements' shares have a Gaussian smearing of 0.1 eV. The PAW data and the cutoff, of 396 eV, are the defaults of the DFT code."]}, "run_times": {"this_property": ["r²SCAN single point (24 atoms, 98 k-points, spin-polarised): 25 s on 8 vCPUs (Intel Xeon).", "NumPy and SciPy, dipolar sum over the spin density: 17 s on 8 vCPUs (Intel Xeon).", "r²SCAN single point with force-theorem magnetic anisotropy, continued from the converged state, 2 runs (24 atoms, 98 k-points, spin-polarised): 1.8 min and 6.9 min (784-point k-mesh for the non-self-consistent bands) on 8 vCPUs (Intel Xeon).", "Together these used 75 vCPU-minutes."]}}